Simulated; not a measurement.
{"step": "Si(CH3)2(OC(CH3)(CHC(CH3)(O)))* → acac* + Si(CH3)2*", "abbreviations": {"acac": "acetylacetonate, C5H7O2"}, "face": "Cu(111)", "about": "Part of a network of reactions for the thermal atomic layer deposition of Cu on itself. The slab was cut from the crystal at rev-vdW-DF2's lattice (a = 3.608 Å), and is 6.2 Å thick, with its lowest 50% of atoms held. In rev-vdW-DF2's tests of this slab with Cl, CO and an adatom, a finer k-mesh than the energies' moved an energy of adsorption by up to 0.02 eV (1.4%), a wider cell (where the site was the same) by 0.03 eV (2.2%), and more held layers by 0.04 eV (3.0%), where the percentages are of those energies' mean size.", "method": "Plane-wave PAW DFT in our DFT code. rev-vdW-DF2 made the structures and vibrations, from starts that learned potentials proposed, and r²SCAN+rVV10, optB88-vdW and RPBE are single points on those structures. optB88-vdW is close kin to rev-vdW-DF2, so their agreement shows little, and RPBE has no dispersion, so it binds large fragments too weakly. A star marks what is adsorbed. Each fragment is alone in its cell on a clean face, where a film that grows is crowded and rough. Energies are electronic, with no zero-point energy unless they say so. The slab is Cu100, with its lowest 50 atoms held, in a cell of 1.41 nm² by 22.5 Å, with a dipole correction. Its k-mesh is 2×2 shifted for structures and 3×3 shifted for energies, which are extrapolated from a Gaussian smearing of 0.2 eV. Each energy had a search for lower electronic states. rev-vdW-DF2's also tested for a magnet, and the other methods have spin only where it found one. Wavenumbers are with the slab held still, so by the reduced mass the stretch of a bond to one of its atoms is too low, by up to about half where that atom is much the lighter. Reactants and products are each at their lowest found, and apart, from runs that aren't among those timed here. Atoms count as bonded within 1.22 times the sum of their covalent radii plus 0.1 Å, and hollows of different stacking aren't told apart.", "search": "The learned potential PET-MAD began 18 scans and 40 guesses with the bonds half made, and refined the lowest, which it also tried at 24 other places. Another learned potential climbed from 32 copies of the lowest tops. DFT tried 4 of the lowest paths, and a lower one may exist. Moves between sites and conformers are taken to be faster than the step. One calculator jumped between all these structures, which is the likely cause of any warning on its trajectory's energy.", "known_errors": ["Against 15 barriers of small molecules on Ru, Rh, Ir and NiAl, derived from measurements (three are those of functionals that match molecular beams, one of them RPBE), the mean absolute error was 0.41 eV (46% of the mean size) in rev-vdW-DF2, 0.50 (55%) in r²SCAN+rVV10, 0.35 (39%) in optB88-vdW and 0.16 (18%) in RPBE. On average rev-vdW-DF2 put the 7 from the gas 0.56 eV (77%) too low, the 5 splittings on the surface 0.29 eV (31%) too low and the 3 recombinations 0.28 eV (22%) too high. In rev-vdW-DF2, 29 differences between them of over 0.2 eV (0.87 on average) were 58% off, and 86% had the right sign. So rev-vdW-DF2 missed our pass mark (0.2 eV and 25%, with differences under 50% off and 85% right in sign). RPBE met it. Trends between faces are barely tested. No measured case had a halogen, a precursor or a large ligand, or was on Mo or a silicide.", "A random 162 steps were searched again on PET-MAD alone, about three times as hard and from another seed. In rev-vdW-DF2 its top was over 0.1 eV lower (about 14% of a typical barrier) in 24, and that much higher in 11. Only 10 of the lower ones were converged saddles that lead to the products, and those were at most 0.5 eV lower.", "As a test of the program alone, VASP made r²SCAN+rVV10 single points on the same structures for 1099 steps of smaller fragments without spin. Its barriers differed from our DFT code's by a mean 0.004 eV (0.6% of their mean size), and by at most 0.03."], "outcome": "In DFT a rough band between a minimum of the reactants and one of the products showed no saddle above both, so the top is the highest minimum on it.", "top_above_the_reactants_eV": {"rev-vdW-DF2": 0.83, "r²SCAN+rVV10": 0.71, "optB88-vdW": 0.87, "RPBE": 0.95, "range": "0.24 eV, 29% of their mean size (0.16 eV without RPBE)"}, "reaction_energy_eV": {"rev-vdW-DF2": 0.76, "r²SCAN+rVV10": 0.64, "optB88-vdW": 0.8, "RPBE": 0.64, "range": "0.16 eV, 23% of their mean size (0.16 eV without RPBE)", "signs": "agree"}, "rates": {"about": "By transition-state theory, at kT/h over the highest in free energy of the top and the two sides, with no tunnelling, diffusion or count of equivalent paths. Where two fragments meet, a constant is per site, and is to be multiplied by both coverages. The adsorbate's atoms vibrate harmonically on a rigid slab, with imaginary modes and those under 50 cm⁻¹ raised to that, which understates the entropy of what is loosely bound.", "°C": [200, 300, 400], "forward": {"rev-vdW-DF2_zero_point_change_to_the_top_eV": -0.07, "rev-vdW-DF2_prefactor_over_the_top_at_300_°C_per_s": "1.6e+14", "log10_rate_constant_per_s": {"rev-vdW-DF2": [5.9, 7.5, 8.6], "r²SCAN+rVV10": [7.3, 8.6, 9.5], "optB88-vdW": [5.6, 7.2, 8.4], "RPBE": [4.7, 6.5, 7.8], "range": [2.6, 2.1, 1.7], "range_without_RPBE": [1.7, 1.4, 1.1]}}, "backward": {"rev-vdW-DF2_zero_point_change_to_the_top_eV": -0.01, "rev-vdW-DF2_prefactor_over_the_top_at_300_°C_per_s": "5.1e+12", "log10_rate_constant_per_s": {"rev-vdW-DF2": [12.1, 12.2, 12.4], "r²SCAN+rVV10": [12.1, 12.3, 12.4], "optB88-vdW": [12.0, 12.2, 12.4], "RPBE": [9.5, 10.1, 10.6], "range": [2.6, 2.2, 1.8], "range_without_RPBE": [0.1, 0.1, 0.0]}}}, "in_rev-vdW-DF2": {"apart": {"Si(CH3)2(OC(CH3)(CHC(CH3)(O)))*": "O to 1 Cu; Si to 2 Cu", "acac*": "O to 2 Cu (×2)", "Si(CH3)2*": "Si to 3 Cu"}, "along_the_path": {"before": {"eV_against_the_top_on_the_structures_mesh": -0.81, "parting_O14–Si15_Å": 1.74, "bonded": "O to 1 Cu; Si to 3 Cu"}, "top": {"eV_against_the_top_on_the_structures_mesh": 0.0, "parting_O14–Si15_Å": 3.77, "bonded": "O to 1 Cu (×2); C to 1 Cu; Si to 3 Cu"}, "after": {"eV_against_the_top_on_the_structures_mesh": 0.0, "parting_O14–Si15_Å": 3.77, "bonded": "O to 1 Cu (×2); C to 1 Cu; Si to 3 Cu"}}, "at_the_top": {"bonds_to_the_slab_Å": {"O6–Cu(s)": [2.04], "C7–Cu(s)": [2.25], "O14–Cu(s)": [2.03], "Si15–Cu(s)": [2.32, 2.37, 2.64]}, "own_bonds_Å": {"C1–C5": 1.51, "C5–O6": 1.27, "C5–C7": 1.45, "C7–C9": 1.44, "C9–C10": 1.51, "C9–O14": 1.27, "Si15–C16": 1.89, "Si15–C20": 1.9}, "bader_charge_e": -0.37, "bader_charges_e": {"C1": -0.0, "C5": 0.82, "O6": -1.13, "C7": -0.17, "C9": 0.81, "C10": -0.01, "O14": -1.14, "Si15": 1.57, "C16": -0.69, "C20": -0.7}, "work_function_eV": {"clean": 5.04, "with_it": 4.18}, "d_band_centre_of_the_bonded_atoms_when_clean_eV": -2.45, "largest_move_of_a_slab_atom_Å": 0.17, "wavenumbers_cm-1": "31 38 48 61 70 84 96 103 112 118 127 137 140 182 185 186 194 222 235 278 374 383 490 519 577 624 634 646 678 702 726 842 852 891 897 965 983 993 995 1167 1192 1209 1221 1327 1331 1351 1372 1374 1385 1393 1400 1406 1418 1421 1456 1505 2916 2921 2926 2932 2986 2987 2993 2999 3012 3025 3029 3034 3059", "structure_Å": "C1 0.00 0.00 3.28; H2 -0.23 -0.24 4.34; H3 -0.77 0.69 2.92; H4 0.98 0.49 3.25; C5 -0.02 -1.29 2.49; O6 -1.13 -1.69 2.05; C7 1.22 -2.01 2.36; H8 2.09 -1.50 2.80; C9 1.27 -3.45 2.48; C10 2.46 -4.06 3.20; H11 2.16 -4.24 4.24; H12 3.33 -3.40 3.19; H13 2.72 -5.03 2.75; O14 0.35 -4.23 2.10; Si15 1.05 -7.94 1.94; C16 -0.22 -7.21 3.15; H17 -0.74 -8.05 3.64; H18 -0.96 -6.56 2.66; H19 0.31 -6.63 3.92; C20 2.31 -8.75 3.11; H21 1.77 -9.45 3.77; H22 3.11 -9.30 2.59; H23 2.76 -7.97 3.74; Cu(s) -1.22 -2.15 0.07; Cu(s) 1.46 -2.08 0.13; Cu(s) 0.08 -4.39 0.09; Cu(s) 0.08 -8.82 0.02; Cu(s) 2.65 -8.77 0.01; Cu(s) 1.42 -6.58 0.03"}}, "notes": ["Whatever has over nine atoms other than H is in a wider cell than the rest. Each energy is taken against its own cell's clean slab.", "Another path has a saddle in rev-vdW-DF2, at +0.14 eV from this top."], "run_times": ["a search for a fragment's poses with the learned potential PET-MAD (123 atoms): 907 s on 16 vCPUs (AMD EPYC).", "a search for a step's saddles with the learned potential PET-MAD (123 atoms): 1,024 s on 16 vCPUs (AMD EPYC).", "rev-vdW-DF2 search for a saddle and its ends in our DFT code, with the learned potential PET-MAD choosing the steps, 2 runs (123 atoms): 2,604 to 5,223 s each on 16 vCPUs (AMD EPYC, Intel Xeon).", "rev-vdW-DF2 relaxation of a slab in our DFT code (100 atoms): 52 s on 16 vCPUs (AMD EPYC).", "rev-vdW-DF2 single point on a slab in our DFT code, with a search for lower electronic states, 3 runs (100 to 123 atoms): 53 to 1,578 s each on 16 vCPUs (AMD EPYC, Intel Xeon).", "r²SCAN+rVV10 single point on a slab in our DFT code, with a search for lower electronic states, 2 runs (100 to 123 atoms): 320 to 388 s each on 16 vCPUs (AMD EPYC, Intel Xeon).", "optB88-vdW single point on a slab in our DFT code, with a search for lower electronic states, 2 runs (100 to 123 atoms): 138 to 200 s each on 16 vCPUs (Intel Xeon).", "RPBE single point on a slab in our DFT code, with a search for lower electronic states, 2 runs (100 to 123 atoms): 48 to 73 s each on 16 vCPUs (AMD EPYC).", "searches for saddles and their ends with a learned potential, and not DFT (123 atoms): 15 s on one shared H100.", "rev-vdW-DF2 force constants of an adsorbate by finite differences in our DFT code, 4 runs (123 atoms): 853 to 3,181 s each on 16 vCPUs (AMD EPYC, Intel Xeon)."]}